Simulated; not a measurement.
{"formula": "ScHf3C2Se2", "space_group": "P3m1", "property": "plasma frequency and Fermi velocity", "method": {"name": "r²SCAN", "program": "The DFT code and BoltzTraP2 26.3.1", "known_error": "In our tests on 28 metals, its plasma frequencies missed the measured ones by 13% in the median and were mostly too high, most of all in the magnets Fe and FeSn, at 1.7 and 2.6 times the measured."}, "notes": ["BoltzTraP2 interpolated the bands from 558 irreducible k-points. The sums over the Fermi surface are at 300 K, without spin–orbit coupling. The plasma frequency is Drude's, unscreened. All electrons are taken to have one mean free path λ, which isn't calculated. Correlations that make electrons heavier are left out."], "values": {"plasma_frequency_eV": 3.16, "rms_fermi_velocity_1e5_m_per_s": 4.34, "resistivity_times_mean_free_path_1e-16_ohm_m2": 22.1, "lowest_plasma_frequency_eV": 1.94, "highest_plasma_frequency_eV": 3.62, "resistivity_times_mean_free_path_along_best_axis_1e-16_ohm_m2": 17.4, "resistivity_times_mean_free_path_along_worst_axis_1e-16_ohm_m2": 47.2}, "structure": {"cell": {"a": 3.443, "c": 12.429}, "sites": [["Sc", "1a", 0, 0, 0], ["Hf", "1a", 0, 0, 0.3066], ["Hf", "1b", "1/3", "2/3", 0.4966], ["Hf", "1b", "1/3", "2/3", 0.8079], ["C", "1c", "2/3", "1/3", 0.402], ["C", "1c", "2/3", "1/3", 0.8989], ["Se", "1a", 0, 0, 0.6518], ["Se", "1b", "1/3", "2/3", 0.1548]], "relaxed_in": "r²SCAN", "starting_structure": "a calculated one from the Open Quantum Materials Database"}, "ground_state": {"method": "r²SCAN", "program": "dft", "energy_above_hull_meV_per_atom": 62, "magnetic_order": "none"}, "notes_on_the_results": {"notes": ["The plasma frequency is 3.62 eV in the ab plane and 1.94 along c, with a root mean square of 3.16. On their own k-mesh, these sums have 0.32 states per eV and atom at the Fermi level.", "The resistivity times λ is 17.4 × 10⁻¹⁶ Ω m² in the ab plane and 47.2 along c, with a harmonic mean of 22.1."]}, "run_times": {"this_property": ["r²SCAN single point with band energies (8 atoms, 450 k-points, bands at 88 k-points): 21 s on 4 vCPUs (AMD EPYC).", "r²SCAN single point with band energies, 4 runs (8 atoms, 450 k-points): from 12 s (bands at 182 k-points) to 30 s (bands at 558 k-points) on 16 vCPUs (AMD EPYC), summing to 90 s.", "BoltzTraP2, band interpolation and Boltzmann transport, 3 runs (8 atoms, 3 bands): from 3 s (88 irreducible k-points) to 4 s (558 irreducible k-points) on 4 vCPUs (AMD EPYC), summing to 10 s.", "Together these used 26 vCPU-minutes."]}}